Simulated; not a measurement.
{"formula": "SrCu", "space_group": "P6_3/mmc", "property": "Raman spectrum", "method": {"name": "harmonic modes at Γ, from force constants by displacements in r²SCAN+rVV10", "program": "The DFT code, with our own scripts for the modes and their symmetries", "known_error": "In our tests on 8 metals, half of 23 measured Raman lines were met within 2.1%, but three were 13 to 15% off."}, "notes": ["The lines' areas aren't calculated.", "The k-points can move a metal's low modes far: in our tests a denser mesh raised one by half in one metal, and made a large imaginary one real in another."], "caution": "Some of these results are doubtful; see the notes after them.", "values": {"lines_allowed_by_symmetry": 5, "strongest_line_cm-1": null, "strongest_line_percent_of_area": null, "strongest_line_efficiency_1e-9_per_cm_per_sr": null, "total_efficiency_1e-9_per_cm_per_sr": null, "lines": [{"frequency_cm-1": 19, "symmetry": "E2g", "kinetic_energy_and_motion": "Sr 55%, Cu 45%"}, {"frequency_cm-1": 71, "symmetry": "E1g", "kinetic_energy_and_motion": "Sr 100%"}, {"frequency_cm-1": 113, "symmetry": "E2g", "kinetic_energy_and_motion": "Cu 55%, Sr 45%"}, {"frequency_cm-1": 121, "symmetry": "A1g", "kinetic_energy_and_motion": "Sr 100%"}, {"frequency_cm-1": 180, "symmetry": "E2g", "kinetic_energy_and_motion": "Cu 100%"}], "optical_modes_by_where_symmetry_allows_them": {"Raman": "A1g + E1g + 3E2g", "infrared": "2A2u + 2E1u", "neither Raman nor infrared": "3B1g + B2u + E2u"}}, "structure": {"cell": {"a": 4.275, "c": 15.474}, "sites": [["Sr", "4f", "1/3", "2/3", 0.6214], ["Cu", "2b", 0, 0, 0.25], ["Cu", "2c", "1/3", "2/3", 0.25]], "relaxed_in": "r²SCAN+rVV10", "starting_structure": "a calculated one from the Materials Project"}, "ground_state": {"method": "r²SCAN+rVV10", "program": "dft", "energy_above_hull_meV_per_atom": 0, "magnetic_order": "none"}, "notes_on_the_results": {"notes": ["In r²SCAN+rVV10 the crystal has no gap, so any laser would be in resonance.", "The lowest frequency is too near zero to tell whether the crystal would distort, since for such a vibration a real one under 20 cm⁻¹ can't be told from an imaginary one.", "A separate calculation of its harmonic spectrum, by frozen waves, found no imaginary mode at its own wavevectors.", "The remaining notes are on the crystal's structure and ground state.", "Only estimates put some other structures of this formula higher, so one may still be lower. They rest on stored DFT results in the DFT code's r²SCAN, shifted by a fit to the scale of the DFT code's r²SCAN+rVV10. Only the shift depends on structures that a learned potential relaxed."]}, "run_times": {"this_property": ["r²SCAN+rVV10 finite-difference Γ-point phonons with their ground state (8 atoms, 576 k-points): 3.9 min on 16 vCPUs (AMD EPYC)."]}}